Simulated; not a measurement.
{"formula": "Sr2PtGaN", "space_group": "P2_1/m", "property": "relaxed structure and formation energy", "method": {"name": "r²SCAN", "program": "our DFT code", "known_error": "On compounds other than oxides and halides in our tests, it missed measured formation enthalpies by 0.06 eV per atom and volumes by 1.6% on average. Its competing phases and elements may have used any of our builds. Put on one zero, their energies agreed within 0.13 meV per atom in nine of ten, but about one magnetic run in fifty ended in another state."}, "notes": ["A learned potential took the relaxation's first steps, and DFT finished it. No distortion of lower symmetry was looked for, except any that an order of spins or orbitals brings, so the crystal may be unstable against one.", "The values with spin–orbit coupling rest on a further run, with no atom moved. All the others leave it out. In our tests on six compounds, our DFT code and VASP differed by 0.01 eV per atom on average in the coupling's effect on the formation energy.", "The hull is built from a list of measured and predicted phases of these elements, in the same method. Most of those were relaxed by a learned potential and then loosely by DFT, which in a few left the potential's cell as it was.", "In our tests the cohesive energies of 22 transition metals missed by 0.4 eV per atom on average, and a compound carries its elements' errors in proportion.", "The states at the Fermi level are averaged over about 0.1 eV.", "A label such as Sr1 counts that element's sites, in the structure's order.", "The formation energy is relative to fcc Sr (ferromagnetic in r²SCAN, unlike the real metal; the moments lower that metal by about 8 meV per Sr atom), fcc Pt, α-Ga and N₂ molecules.", "Our list of phases has no other structure of this formula, so none was compared."], "structure": {"cell": {"a": 6.728, "b": 4.126, "c": 8.676, "beta": 109.24}, "sites": [["Sr", "2e", 0.1667, 0.25, 0.3737], ["Sr", "2e", 0.2126, 0.25, 0.9687], ["Pt", "2e", 0.6678, 0.25, 0.3033], ["Ga", "2e", 0.5277, 0.25, 0.7336], ["N", "2e", 0.8214, 0.25, 0.8296]], "relaxed_in": "r²SCAN", "before_relaxation": {"source": "a calculated one from the Alexandria database", "space_group": "P2_1/m", "cell": {"a": 6.716, "b": 4.235, "c": 8.636, "beta": 108.75}, "sites": [["Sr", "2e", 0.1633, 0.25, 0.3746], ["Sr", "2e", 0.2142, 0.25, 0.9678], ["Pt", "2e", 0.6614, 0.25, 0.3049], ["Ga", "2e", 0.5293, 0.25, 0.7309], ["N", "2e", 0.8252, 0.25, 0.8283]]}}, "values": {"formation_energy_eV_per_atom": -0.819, "energy_above_hull_meV_per_atom": 55, "cohesive_energy_eV_per_atom": 4.2, "band_gap_eV": 0.0, "states_at_fermi_level_per_eV_per_atom": 0.31, "unenhanced_sommerfeld_coefficient_mJ_per_K2_per_mol_of_atoms": 0.72, "density_g_per_cm3": 6.63, "volume_Å3_per_atom": 22.74, "magnetic_order": "none", "formation_energy_with_spin_orbit_eV_per_atom": -0.802, "band_gap_with_spin_orbit_eV": 0.0, "states_at_fermi_level_with_spin_orbit_per_eV_per_atom": 0.31, "dimensions_of_bonding": 3, "is_polar": false, "nearest_neighbours_Å": {"Ga–N": 1.87, "Pt–Ga": 2.41, "Sr–N": 2.51}, "neighbours": {"Sr1": "2 N at 2.73 Å (98° apart), 3 Pt (1 at 3.21 and 2 at 3.36 Å) and 3 Ga at 3.26 Å", "Sr2": "3 N (1 at 2.51 and 2 at 2.76 Å), 3 Ga (2 at 3.32 and 1 at 3.39 Å) and 3 Pt (2 at 3.42 and 1 at 3.46 Å)", "Pt": "2 Ga at 2.41 Å (118° apart) and 6 Sr at 3.21 to 3.46 Å", "Ga": "1 N at 1.87 Å, 2 Pt at 2.41 Å and 6 Sr (3 at 3.26, 2 at 3.32 and 1 at 3.39 Å)", "N": "1 Ga at 1.87 Å and 5 Sr (1 at 2.51, 2 at 2.73 and 2 at 2.76 Å) [NGaSr₅ octahedron, uneven bonds, angles 83 to 98°]"}, "shortest_distances_of_other_pairs_Å": {"Sr–Sr": 3.63}, "lowest_mixture_of_other_formulas": [{"formula": "Sr3Pt3Ga2", "space_group": "Pnma", "share_of_atoms": 0.533, "formation_energy_eV_per_atom": -0.936, "structure_is_from": "Alexandria"}, {"formula": "Sr3GaN3", "space_group": "P6_3/m", "share_of_atoms": 0.467, "formation_energy_eV_per_atom": -0.805, "structure_is_from": "the Materials Project"}], "energy_above_that_mixture_meV_per_atom": 55}, "notes_on_the_results": {"notes": ["Through its 2 N, Sr1 shares an edge with 1 Sr, and corners with 6 Sr (Sr–N–Sr 94 to 177°). Through its 3 N, Sr2 shares edges with 3 Sr, and corners with 6 Sr (Sr–N–Sr 94 to 177°). That count leaves out Pt and Ga.", "No moments survive from a start with parallel spins."]}, "run_times": {"relaxation_and_ground_state": ["The learned potential PET-MAD, first guess at the structure, which DFT may not use (10 atoms): 12 s on 4 vCPUs (AMD EPYC).", "Our DFT code, r²SCAN single point, 2 runs (10 atoms): 11 s (144 k-points, light settings) and 13 s (36 k-points, spin-polarised) on 4 vCPUs (AMD EPYC).", "Our DFT code, r²SCAN single point, 2 runs (10 atoms): 9 s (144 k-points, spin-polarised, light settings) and 14 s (384 k-points) on 16 vCPUs (AMD EPYC).", "Our DFT code, r²SCAN relaxation (10 atoms, 168 k-points, 6 steps): 17 s on 16 vCPUs (AMD EPYC).", "Our DFT code, r²SCAN single point with band energies (10 atoms, 200 k-points, bands at 306 k-points): 14 s on 16 vCPUs (AMD EPYC).", "Our DFT code, r²SCAN single point with density of states (10 atoms, 96 k-points, 768-point k-mesh for the density of states): 11 s on 16 vCPUs (AMD EPYC).", "Our DFT code, r²SCAN+SOC single point with density of states (10 atoms, 96 k-points, 768-point k-mesh for the density of states): 40 s on 16 vCPUs (AMD EPYC).", "Together these used 30 vCPU-minutes."]}}